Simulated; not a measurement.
{"formula": "W2O4(PO4)", "space_group": "P2_12_12_1", "property": "band gap", "method": {"name": "HSE06, without phonons or spin–orbit coupling", "program": "dft", "known_error": "In our tests HSE06 left no gap in two magnets that are measured to have one of about 1 eV or more."}, "notes": ["Those differ slightly, which adds to the error of any difference between the runs, and can by itself fail a check.", "The calculation keeps the crystal's symmetry, so it could miss a gap that needs orbitals or charges to order, or atoms to pair.", "Spin–orbit coupling, which is left out, can open a gap in a partly filled 4d or 5d shell.", "An atomic sphere holds only a third to three quarters of a 4d or 5d ion's spin.", "The remaining notes are on the crystal's structure and ground state.", "The magnetic orders were compared without spin–orbit coupling, which is strong on W, and can change which is lowest.", "r²SCAN+U can choose the wrong magnetic order, or give one to a crystal that really has none.", "A U can give moments to a compound with one d electron that really has none, as it does the metal SrVO₃, and VO₂, whose ions really pair."], "caution": "Some of these results are doubtful; see the notes after them.", "structure": {"cell": {"a": 5.296, "b": 6.606, "c": 17.438}, "sites": [["W", "4a", 0.2423, 0.0884, 0.4556], ["W", "4a", 0.2442, 0.7467, 0.6274], ["P", "4a", 0.2333, 0.4497, 0.312], ["O", "4a", 0.0233, 0.5617, 0.5874], ["O", "4a", 0.0235, 0.0529, 0.1789], ["O", "4a", 0.018, 0.9011, 0.4025], ["O", "4a", 0.0351, 0.7311, 0.0047], ["O", "4a", 0.052, 0.408, 0.8341], ["O", "4a", 0.2332, 0.6093, 0.7281], ["O", "4a", 0.2424, 0.2589, 0.3615], ["O", "4a", 0.2458, 0.9088, 0.5412]], "relaxed_in": "r²SCAN+U (U = 3 eV on W)", "starting_structure": "a measured one from the Crystallography Open Database"}, "values": {"band_gap_eV": 0.0, "sizes_of_the_largest_moments_within_atomic_spheres_μB": {"W": 0.25}}, "ground_state": {"method": "r²SCAN+U", "program": "dft", "energy_above_hull_meV_per_atom": 0, "band_gap_eV": 0.0, "band_gap_with_spin_orbit_eV": 0.0, "magnetic_order": "ferromagnetic", "kind_of_order_is_decided_in_this_method": false}, "notes_on_the_results": {"notes": ["It isn't counted as a half-metal in HSE06: the minority spin has a gap of 3.04 eV, but the Fermi level lies at or beyond its upper edge.", "HSE06's state is the lower of two that were found with the d or f orbitals filled differently, by 3 meV per atom.", "The remaining notes are on the crystal's structure and ground state.", "The magnetic order is undecided, since the lowest states are too close to rank with confidence.", "The ground state's Fermi level lies about 1.1 eV above a gap of about 1.4 eV, with 4 electrons between them for every 44 atoms.", "The crystal comes out as a metal with its U, which suits insulators: a U favours moments, and an order of charges or orbitals that would open a gap can be missed."]}, "run_times": {"this_property": ["HSE06 single point with band energies, 2 runs (44 atoms, 30 k-points, bands at 4 k-points, spin-polarised): 30 to 37 min each on 32 vCPUs (AMD EPYC).", "PBEsol+U single point (44 atoms, 9 k-points, spin-polarised): 75 s on 4 vCPUs (AMD EPYC).", "PBEsol+U search for the lowest filling of the orbitals (44 atoms, 9 k-points, spin-polarised, light settings): 14 min on 4 vCPUs (AMD EPYC).", "PBEsol+U single point (44 atoms, 9 k-points, spin-polarised): 38 s on 4 vCPUs (AMD EPYC).", "Together these used 37 vCPU-hours."]}}